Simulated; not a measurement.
{"formula": "BaFe2Nb2O9", "space_group": "Fmm2", "property": "band gap", "method": {"name": "HSE06, without phonons or spin–orbit coupling", "program": "dft", "known_error": "In our tests on 44 magnetic insulators of 3d metals, HSE06 missed the measured gap, mostly an edge of absorption, by 0.7 eV on average, and was usually too wide."}, "notes": ["Whether the gap is direct is judged in the zone of the magnetic cell, which is twice as large as the crystal's primitive cell and folds its bands.", "Excitations within a partly filled d shell can absorb light far below this gap.", "The remaining notes are on the crystal's structure and ground state.", "r²SCAN+U can choose the wrong magnetic order, or give one to a crystal that really has none."], "values": {"band_gap_eV": 2.63, "gap_type": "direct", "least_direct_gap_eV": 2.63, "sizes_of_the_largest_moments_within_atomic_spheres_μB": {"Fe": 3.77, "O": 0.22}}, "structure": {"cell": {"a": 5.538, "b": 26.069, "c": 5.547}, "sites": [["Ba", "4a", 0, 0, 0], ["Fe", "8c", 0, 0.2254, 0.494], ["Nb", "8c", 0, 0.084, 0.5062], ["O", "4a", 0, 0, 0.497], ["O", "8b", 0.25, 0.25, 0.244], ["O", "8c", 0, 0.1566, 0.4954], ["O", "16e", 0.2488, 0.0764, 0.2439]], "relaxed_in": "r²SCAN+U (U = 2.5 eV on Fe)", "starting_structure": "a calculated one from the Alexandria database"}, "ground_state": {"method": "r²SCAN+U", "program": "dft", "energy_above_hull_meV_per_atom": 107, "band_gap_eV": 1.71, "magnetic_order": "antiferromagnetic"}, "notes_on_the_results": {"notes": ["The remaining notes are on the crystal's structure and ground state.", "The crystal's structure is within 0.1 Å of space group I4/mmm."]}, "run_times": {"this_property": ["HSE06 single point with band energies (28 atoms, 20 k-points, bands at 4 k-points, spin-polarised): 61 s on 16 vCPUs (AMD EPYC)."]}}